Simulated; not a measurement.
{"material": "amorphous SiO₂/largely crystalline HfO₂ with an oxide layer of 50% Li and 50% Ti", "family": "dipole layers between amorphous silica and largely crystalline hafnia", "design": {"dopant": "Li", "codopant": "Ti", "share": 50}, "added_cations_1e14_per_cm2": {"Li": 3.63, "Ti": 3.63}, "method": "Learned potentials made this structure. NEP89 quenched the two films, and PET-MAD relaxed them, and then, with every mass set to 25 u, melted the middle of the stack at 5000 K, held it at 3200 K for 4.5 ps, cooled it to 1400 K in 9 ps and then to 100 K, and relaxed it. r²SCAN at 500 eV (PAW, Γ point, dipole correction) then relaxed it for up to 12 steps, towards 0.12 eV/Å. Atoms tagged 0 stayed where the potentials put them, and those tagged 2 moved as one body. The undoped stacks' and crystalline oxides' values were calculated beforehand in the DFT code, with the same PAW files. A threshold shift is the vacuum step of a blank, which is the same stack with a layer of HfO₂, less this stack's.", "check_against_measurements": "This method missed its check: for six elements, differences between mean shifts were 0.32 V off, where 0.25 was allowed and predicting no change gives 0.44. That supports a large change's direction, and not its size. The other quantities are unchecked. No measured shift was compared for Li. Measured with Ti alone, in other stacks: about +0.25 V for 1 nm of its oxide (Maeng et al., Applied Physics Letters 96, 082905, 2010).", "limits": "There is no silicon channel, gate metal or fixed charge, and the layer was put at the interface by hand. The potentials have no explicit long-range electrostatics. PET-MAD's energies favour large dipoles more than r²SCAN's do, so it probably exaggerates differences between layers. The slab's free faces can set its gap. The melt's height is fixed by an assumed volume for each oxide, which the added thickness mostly repeats.", "note": "This is one small glass. Its step scatters from glass to glass by 0.6 to 1.2 V, depending on the layer, so only the mean of many is a prediction. A state's shares are as the DFT code divides it among the atoms, and another division would give other shares.", "zero_of_the_shifts": "The blank only adds HfO₂ to HfO₂, which should shift nothing, yet its vacuum step lies 0.26 ± 0.05 V from that of the stack with no layer, for an unknown cause. So the zero of these shifts is unsure by about that much, and those from the blank were mostly more negative than the measured ones.", "threshold_shift_of_all_cells_V": {"mean": -0.652, "standard_error": 0.075, "cells": 128, "mean_from_the_stack_with_no_layer": -0.387}, "r2SCAN": {"vacuum_step_hafnia_less_silica_eV": 0.11, "slab_gap_eV": 2.687, "highest_filled_state_shares": {"O": 0.95, "Si": 0.0, "Hf": 0.05, "Li": 0.0, "Ti": 0.0}, "lowest_empty_state_shares": {"O": 0.25, "Si": 0.0, "Hf": 0.07, "Li": 0.0, "Ti": 0.68}, "threshold_shift_V": -0.906, "largest_force_left_eV_per_angstrom": 0.357, "dopants": {"Li": {"effective_coordination_number": 3.33, "oxygen_bond_angstrom": 1.95, "share_of_its_oxygens_on_Si": 0.62, "share_of_its_oxygens_on_Hf": 0.38}, "Ti": {"effective_coordination_number": 4.83, "oxygen_bond_angstrom": 1.888, "share_of_its_oxygens_on_Si": 0.32, "share_of_its_oxygens_on_Hf": 0.74}}, "Si_O_Si_bridges": 42, "oxygens_on_one_Si": 12, "O_O_bonds": 0}, "structure_from_the_learned_potentials": {"cell_angstrom": [10.5, 10.5, 28.0], "elements": "O Si O O Si O O O Si O O O Si Si O O Si O O Si Si Si O O O O O O O Si Si O O Si O Si Si O Si O O O O O O O Si O O Si O Si O Si O Si O O O Si O O O Si O O Si Si O O O O O O Hf O O Hf O Hf O Hf O O Hf O O O O O O Hf O O Hf Hf O O Hf O Hf O O O O O O Hf Hf Hf O Hf O Hf Hf O Hf O O O O Hf O O O Hf Hf O O Hf O O O Hf O O Hf O O O Hf O O O Li O O Li O Ti O O Ti O O O O Li Ti Ti Li O", "tags": "111010011110011110000000011011011100110100001000111110100110100100001011222122221211212122112121111122112111112221121122112212211222121112221221111111111111111111", "positions_angstrom": [[8.247, 9.411, 14.657], [1.06, 4.675, 15.407], [5.901, 6.054, 9.212], [5.727, 4.44, 7.345], [2.786, 0.31, 11.336], [9.86, 3.636, 5.945], [4.069, 10.345, 7.684], [7.441, 7.857, 10.327], [0.556, 1.831, 12.064], [6.814, 3.738, 9.624], [3.227, 0.988, 9.919], [3.89, 1.062, 5.341], [5.192, 7.603, 6.129], [6.195, 1.04, 10.887], [0.847, 4.864, 10.051], [3.119, 6.008, 9.38], [1.497, 6.18, 9.363], [2.062, 2.992, 5.694], [9.553, 6.292, 6.103], [6.739, 4.906, 8.502], [4.602, 10.347, 6.138], [10.162, 10.208, 6.571], [0.714, 2.523, 7.881], [4.682, 3.587, 5.257], [3.867, 2.398, 7.6], [2.5, 4.069, 15.075], [2.124, 1.481, 12.304], [0.279, 1.008, 5.774], [8.895, 2.326, 8.793], [8.467, 8.613, 9.378], [3.622, 2.554, 5.98], [1.003, 7.442, 10.256], [5.543, 2.047, 11.978], [5.997, 8.33, 10.976], [6.201, 0.14, 6.306], [4.479, 6.776, 8.973], [0.432, 8.71, 11.072], [0.233, 1.571, 10.459], [4.22, 1.172, 8.626], [7.256, 3.149, 13.985], [7.399, 4.626, 5.369], [4.439, 8.884, 5.431], [8.222, 4.952, 7.816], [5.248, 6.187, 5.334], [5.654, 1.282, 9.374], [1.017, 6.368, 7.81], [5.783, 4.693, 5.752], [9.318, 7.638, 8.439], [10.471, 8.496, 12.616], [10.404, 4.56, 11.344], [1.587, 9.798, 10.963], [5.836, 2.481, 13.546], [10.112, 0.916, 13.021], [8.778, 4.847, 6.269], [6.309, 9.967, 11.227], [7.301, 9.563, 6.808], [8.658, 9.953, 6.03], [8.786, 9.301, 17.344], [3.815, 10.135, 12.342], [10.303, 7.266, 7.194], [7.76, 1.572, 10.929], [10.142, 0.188, 8.125], [4.367, 7.405, 7.499], [8.119, 2.922, 10.058], [7.586, 9.566, 8.411], [0.325, 8.695, 6.54], [10.347, 1.604, 8.892], [0.586, 2.57, 6.266], [8.985, 3.964, 10.898], [6.732, 8.081, 6.406], [9.547, 9.332, 10.398], [4.726, 8.097, 9.948], [8.703, 9.347, 20.729], [5.203, 6.624, 20.928], [1.704, 8.098, 22.314], [8.673, 2.926, 17.73], [3.445, 1.702, 22.738], [10.45, 0.262, 21.208], [5.196, 4.094, 20.731], [10.45, 5.51, 21.214], [3.513, 6.429, 16.431], [5.205, 8.097, 22.318], [6.161, 10.224, 16.855], [0.165, 0.707, 16.417], [6.951, 0.26, 21.215], [4.906, 7.829, 18.322], [6.949, 1.7, 22.743], [1.918, 2.358, 17.96], [10.453, 9.393, 22.681], [1.701, 6.623, 20.926], [10.314, 3.702, 15.021], [8.7, 4.88, 18.442], [1.7, 1.374, 20.922], [6.993, 0.314, 19.092], [8.697, 2.846, 22.319], [10.132, 8.704, 18.683], [1.038, 5.101, 16.955], [5.211, 4.417, 16.785], [8.479, 3.324, 15.592], [8.468, 6.631, 14.254], [1.698, 2.846, 22.315], [6.956, 9.393, 22.691], [3.092, 1.116, 15.553], [6.895, 5.479, 19.054], [3.453, 6.954, 22.738], [10.299, 8.11, 15.356], [6.482, 7.238, 16.486], [5.095, 5.873, 18.205], [8.566, 0.823, 17.904], [10.17, 10.224, 14.802], [10.45, 1.699, 22.739], [3.451, 5.51, 21.213], [8.702, 6.624, 20.927], [3.698, 10.047, 14.382], [1.755, 4.167, 18.598], [8.7, 1.377, 20.925], [1.892, 7.86, 15.802], [9.266, 6.945, 18.031], [3.455, 9.396, 22.689], [10.454, 6.951, 22.742], [0.02, 5.018, 19.209], [2.126, 0.531, 17.182], [5.208, 9.344, 20.733], [5.201, 1.373, 20.929], [1.242, 8.827, 17.573], [8.704, 8.097, 22.315], [6.95, 5.509, 21.216], [3.58, 9.166, 16.426], [3.489, 0.176, 18.845], [3.45, 0.26, 21.212], [6.941, 4.142, 22.692], [1.707, 9.345, 20.728], [10.175, 0.227, 19.027], [5.197, 2.848, 22.317], [4.645, 3.455, 13.986], [1.028, 6.127, 14.607], [5.186, 9.738, 18.555], [8.692, 4.096, 20.734], [6.955, 6.95, 22.743], [1.698, 4.095, 20.732], [8.422, 7.396, 16.212], [10.443, 4.142, 22.688], [3.446, 4.145, 22.689], [1.604, 9.679, 14.708], [8.751, 0.059, 11.8], [5.793, 7.479, 12.26], [10.164, 5.875, 12.194], [6.728, 6.572, 13.483], [5.624, 1.042, 14.299], [6.789, 10.389, 15.225], [5.525, 9.062, 14.605], [0.535, 3.422, 12.305], [4.836, 7.711, 15.76], [3.286, 7.953, 14.309], [8.138, 1.273, 15.834], [3.403, 5.25, 19.048], [8.321, 5.166, 16.452], [2.935, 2.515, 14.222], [4.289, 4.79, 15.305], [10.09, 6.962, 13.641], [4.251, 7.076, 13.021], [5.144, 6.154, 14.507]]}, "structure_after_r2SCAN": {"cell_angstrom": [10.5, 10.5, 28.0], "elements": "O Si O O Si O O O Si O O O Si Si O O Si O O Si Si Si O O O O O O O Si Si O O Si O Si Si O Si O O O O O O O Si O O Si O Si O Si O Si O O O Si O O O Si O O Si Si O O O O O O Hf O O Hf O Hf O Hf O O Hf O O O O O O Hf O O Hf Hf O O Hf O Hf O O O O O O Hf Hf Hf O Hf O Hf Hf O Hf O O O O Hf O O O Hf Hf O O Hf O O O Hf O O Hf O O O Hf O O O Li O O Li O Ti O O Ti O O O O Li Ti Ti Li O", "tags": "111010011110011110000000011011011100110100001000111110100110100100001011222122221211212122112121111122112111112221121122112212211222121112221221111111111111111111", "positions_angstrom": [[8.15, 9.531, 14.066], [0.909, 4.689, 15.307], [5.905, 6.06, 9.202], [5.727, 4.44, 7.345], [2.746, 0.3, 11.279], [9.86, 3.636, 5.945], [4.069, 10.345, 7.684], [7.411, 7.858, 10.322], [0.512, 1.816, 12.066], [6.812, 3.728, 9.613], [3.239, 1.046, 9.918], [3.89, 1.062, 5.341], [5.192, 7.603, 6.129], [6.183, 1.027, 10.848], [0.874, 4.823, 10.007], [3.13, 5.988, 9.365], [1.509, 6.159, 9.349], [2.062, 2.992, 5.694], [9.553, 6.292, 6.103], [6.739, 4.906, 8.502], [4.602, 10.347, 6.138], [10.162, 10.208, 6.571], [0.714, 2.523, 7.881], [4.682, 3.587, 5.257], [3.867, 2.398, 7.6], [2.353, 4.06, 15.007], [2.081, 1.428, 12.292], [0.279, 1.008, 5.774], [8.876, 2.293, 8.769], [8.454, 8.606, 9.382], [3.622, 2.554, 5.98], [1.032, 7.431, 10.221], [5.471, 2.063, 11.875], [5.967, 8.327, 10.972], [6.201, 0.14, 6.306], [4.479, 6.776, 8.973], [0.451, 8.718, 11.0], [0.227, 1.595, 10.452], [4.22, 1.172, 8.626], [7.124, 3.152, 13.902], [7.399, 4.626, 5.369], [4.439, 8.884, 5.431], [8.222, 4.952, 7.816], [5.248, 6.187, 5.334], [5.677, 1.248, 9.322], [1.017, 6.368, 7.81], [5.783, 4.693, 5.752], [9.318, 7.638, 8.439], [10.602, 8.503, 12.558], [10.414, 4.531, 11.289], [1.568, 9.831, 10.772], [5.714, 2.483, 13.45], [10.077, 0.93, 13.039], [8.778, 4.847, 6.269], [6.262, 9.96, 11.225], [7.301, 9.563, 6.808], [8.658, 9.953, 6.03], [8.751, 9.248, 16.934], [3.731, 10.054, 12.278], [10.303, 7.266, 7.194], [7.742, 1.546, 10.929], [10.142, 0.188, 8.125], [4.367, 7.405, 7.499], [8.107, 2.885, 10.042], [7.586, 9.566, 8.411], [0.325, 8.695, 6.54], [10.347, 1.604, 8.892], [0.586, 2.57, 6.266], [8.998, 3.92, 10.857], [6.732, 8.081, 6.406], [9.525, 9.309, 10.404], [4.709, 8.106, 9.927], [8.176, 9.239, 20.584], [4.676, 6.516, 20.783], [1.177, 7.99, 22.169], [8.142, 2.768, 17.567], [2.918, 1.594, 22.593], [9.923, 0.154, 21.063], [4.67, 3.987, 20.586], [9.923, 5.403, 21.07], [3.356, 6.452, 16.382], [4.679, 7.99, 22.173], [6.214, 10.286, 16.69], [0.042, 0.799, 16.408], [6.424, 0.152, 21.07], [4.895, 7.745, 18.033], [6.422, 1.592, 22.598], [1.758, 2.406, 17.771], [9.926, 9.285, 22.536], [1.174, 6.516, 20.781], [10.184, 3.689, 14.946], [8.188, 4.701, 18.352], [1.173, 1.266, 20.777], [6.496, 0.226, 18.969], [8.171, 2.739, 22.174], [9.927, 8.655, 18.514], [0.832, 5.217, 16.831], [4.97, 4.43, 16.747], [8.358, 3.206, 15.479], [8.409, 6.537, 14.114], [1.171, 2.738, 22.17], [6.43, 9.286, 22.546], [3.041, 1.215, 15.413], [6.428, 5.391, 18.941], [2.926, 6.846, 22.593], [10.165, 8.073, 15.207], [6.497, 7.424, 16.101], [4.608, 5.807, 18.188], [8.041, 0.642, 17.693], [9.966, 10.24, 14.887], [9.923, 1.591, 22.594], [2.924, 5.403, 21.068], [8.175, 6.516, 20.782], [3.566, 10.085, 14.323], [1.312, 4.117, 18.476], [8.173, 1.269, 20.78], [1.724, 7.812, 15.742], [8.955, 6.925, 18.035], [2.928, 9.288, 22.544], [9.928, 6.844, 22.597], [-0.495, 4.799, 19.026], [1.977, 0.591, 16.979], [4.682, 9.237, 20.588], [4.674, 1.265, 20.784], [1.083, 8.695, 17.487], [8.177, 7.99, 22.17], [6.424, 5.401, 21.071], [3.621, 9.276, 16.413], [3.132, 0.118, 18.697], [2.924, 0.152, 21.067], [6.414, 4.034, 22.547], [1.18, 9.237, 20.583], [9.629, 0.102, 18.898], [4.67, 2.74, 22.172], [4.519, 3.453, 13.886], [0.929, 6.112, 14.453], [4.827, 9.704, 18.258], [8.165, 3.989, 20.589], [6.428, 6.842, 22.598], [1.171, 3.987, 20.587], [8.387, 7.205, 16.107], [9.916, 4.034, 22.543], [2.919, 4.037, 22.544], [1.494, 9.745, 14.909], [8.62, -0.119, 12.072], [5.728, 7.447, 12.232], [10.14, 5.888, 12.054], [6.624, 6.487, 13.46], [5.526, 1.029, 14.169], [6.709, 10.271, 14.924], [5.361, 9.069, 14.476], [0.554, 3.421, 12.282], [4.742, 7.693, 15.697], [3.142, 8.003, 14.302], [8.161, 1.132, 15.562], [2.866, 5.282, 18.937], [8.141, 5.064, 16.354], [2.802, 2.552, 14.094], [4.126, 4.765, 15.222], [10.013, 6.975, 13.496], [4.107, 7.17, 12.945], [4.96, 6.151, 14.441]]}, "run_times": ["melt and quench of 2 cells with the learned potential PET-MAD, 64 runs (162 atoms): 2,114 to 5,623 s each on 4 vCPUs (AMD EPYC, Intel Xeon).", "r²SCAN relaxation, 128 runs (162 atoms): 72 to 1,006 s each on 16 vCPUs (AMD EPYC, Intel Xeon).", "HSE06 single point, 4 runs (162 atoms): 407 to 1,090 s each on 16 vCPUs (AMD EPYC, Intel Xeon)."]}